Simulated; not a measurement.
{"formula": "LiInMo3O8", "space_group": "P3m1", "property": "lattice thermal conductivity", "of": {"temperature_K": 300}, "method": {"name": "the phonons' Boltzmann equation with three-phonon, four-phonon and isotope scattering, and wave-like tunnelling between branches, on forces from r²SCAN+U", "program": "Our DFT code, phono3py 4.13 and FourPhonon 1.3, with our own scripts for the force constants", "known_error": "In our test of r²SCAN near 300 K on 44 crystals that are bonded in three dimensions, it lay typically 13% above single crystals' measured values and 50% above polycrystals', and one in ten was off by a factor of 2."}, "notes": ["The conductivity is a mean over directions, for the perfect lattice as it is at 0 K, whether or not that survives to this temperature.", "The force constants were fitted to the forces in 108 randomly displaced supercells, with Born charges found by perturbation theory in our DFT code with r²SCAN+U.", "The strongest bonds set the cubic forces' share, which says little of a loosely held atom.", "The carriers' medians are weighted by the heat that each mode carries, and that of the free path needn't be the product of the other two. These medians follow whichever modes still carry the heat, so more scattering can raise them.", "Branches are counted from the lowest at each wavevector.", "The phonons' mesh has 729 wavevectors, and a listed mode's share of the heat is that of all its equivalent wavevectors together. The modes nearest Γ also stand for the longer waves that the mesh misses, so their shares, and those of the lowest frequencies, depend on the mesh.", "Tunnelling between branches is in the conductivity, and is left out of the shares of the heat and of the medians.", "The grains' walls are taken to scatter every phonon. The values by axis within one grain include tunnelling.", "The crystal is taken as perfectly ordered, and any mixing of its elements on one kind of site, as in a solid solution, would usually lower the conductivity, and greatly if their masses differ widely.", "Wavevectors q are in the reciprocal axes of the conventional cell.", "The remaining notes are on the crystal's structure and ground state.", "In r²SCAN+U, our DFT code puts Mo₂O₃, of which our lists have no measured sample, 0.2 eV per Mo below a mixture of Mo and MoO₂, with the metal at its fitted energy. VASP, whose U acts on other orbitals, puts it 0.1 eV above. So the energy of a reaction in which trivalent Mo changes its valence is unsure by a few tenths of an eV per Mo, which can bear on the energy above the hull.", "A U works against bonds between atoms of Mo or W, and favours moments in their place. There are such bonds in this crystal, whose energy above the hull may therefore be much too high, unless the competing phases have them too.", "In our tests on oxides, the gap in r²SCAN with a U missed measured ones by 0.5 eV on average, and was about as often too wide as too narrow."], "structure": {"cell": {"a": 5.746, "c": 5.012}, "sites": [["Li", "1a", 0, 0, 0], ["In", "1b", "1/3", "2/3", 0.0326], ["Mo", "3d", 0.8131, 0.1869, 0.5546], ["O", "1a", 0, 0, 0.3607], ["O", "1c", "2/3", "1/3", 0.8363], ["O", "3d", 0.1585, 0.8415, 0.7795], ["O", "3d", 0.5004, 0.4996, 0.3175]], "relaxed_in": "r²SCAN+U (U = 2.7 eV on Mo)", "starting_structure": "a calculated one from the Materials Project"}, "values": {"conductivity_W_per_m_K": 16, "conductivity_by_axis_W_per_m_K": {"a": 19, "b": 19, "c": 10}, "isotopically_pure_conductivity_W_per_m_K": 16, "conductivity_in_100_nm_grains_W_per_m_K": 8.6, "conductivity_by_axis_within_one_100_nm_grain_W_per_m_K": {"a": 10, "b": 10, "c": 5.1}, "frequency_below_which_heat_is_carried_in_100_nm_grains_cm-1": {"50%": 104, "90%": 212}, "percent_of_heat_by_the_lowest_three_branches_in_100_nm_grains": 75, "lattice_thermal_diffusivity_mm2_per_s": 5.9, "isochoric_heat_capacity_MJ_per_m3_K": 2.7, "heat_carriers": {"median_free_path_nm": 71, "median_speed_km_per_s": 3.7, "median_lifetime_ps": 17, "percent_of_heat_capacity_that_carries_half_the_heat": 1.0}, "frequency_below_which_heat_is_carried_cm-1": {"50%": 84, "90%": 164}, "percent_of_heat_by_frequency_cm-1": {"0 to 50": 20, "50 to 75": 24, "75 to 100": 18, "100 to 125": 19, "125 to 150": 6, "150 to 175": 4, "175 to 200": 2, "200 to 225": 2, "over 225": 5}, "percent_of_heat_by_branch": {"1": 24, "2": 33, "3": 29, "4": 4, "5": 1, "6": 1, "7 to 39": 8}, "modes_that_carry_the_most_heat": [{"branch": 3, "at": "q = (1/9, 0, 0)", "equivalent_wavevectors": 6, "frequency_cm-1": 57, "speed_km_per_s": 7.5, "lifetime_ps": 51, "percent_of_heat": 7.6}, {"branch": 2, "at": "q = (1/9, 0, 0)", "equivalent_wavevectors": 6, "frequency_cm-1": 32, "speed_km_per_s": 4.2, "lifetime_ps": 120, "percent_of_heat": 5.6}, {"branch": 2, "at": "q = (0, 1/9, 1/9)", "equivalent_wavevectors": 6, "frequency_cm-1": 40, "speed_km_per_s": 3.7, "lifetime_ps": 100, "percent_of_heat": 3.4}, {"branch": 3, "at": "q = (0, 0, 1/9)", "equivalent_wavevectors": 2, "frequency_cm-1": 46, "speed_km_per_s": 6.2, "lifetime_ps": 75, "percent_of_heat": 2.8}, {"branch": 1, "at": "q = (1/9, 0, 1/9)", "equivalent_wavevectors": 6, "frequency_cm-1": 40, "speed_km_per_s": 3.7, "lifetime_ps": 75, "percent_of_heat": 2.4}, {"branch": 3, "at": "q = (1/9, 0, 1/9)", "equivalent_wavevectors": 6, "frequency_cm-1": 70, "speed_km_per_s": 6.6, "lifetime_ps": 24, "percent_of_heat": 2.4}, {"branch": 3, "at": "q = (1/9, 1/9, 1/9)", "equivalent_wavevectors": 12, "frequency_cm-1": 105, "speed_km_per_s": 6.4, "lifetime_ps": 16, "percent_of_heat": 2.4}, {"branch": 3, "at": "q = (0, 1/9, 1/9)", "equivalent_wavevectors": 6, "frequency_cm-1": 73, "speed_km_per_s": 7.0, "lifetime_ps": 17, "percent_of_heat": 2.0}], "heat_capacity_weighted_anharmonic_linewidth_percent_of_frequency": 0.76, "cubic_forces_at_classical_thermal_displacements_percent_of_harmonic": 12, "four_phonon_percent_of_heat_carrying_phonons_scattering": 2, "tunnelling_percent_of_conductivity": 2}, "ground_state": {"method": "r²SCAN+U", "program": "our DFT code", "energy_above_hull_meV_per_atom": 72, "magnetic_order": "none"}, "notes_on_the_results": {"notes": ["The conductivity would be 2% higher without four-phonon scattering, and unchanged in the relaxation-time approximation.", "Our own correction for the longest sound waves, which phono3py's mesh samples poorly, gives 13% of the conductivity.", "By the fitted force constants, the lowest optical mode at Γ is 155 cm⁻¹, moving the atoms mostly perpendicular to c, with 91% of its kinetic energy on Mo; and the lowest mode of the waves that double the cell, at A, is 81 cm⁻¹, moving the atoms mostly perpendicular to c, with 73% of its kinetic energy on Mo and 24% on O. A mode can be low because its atoms are heavy, so these shares needn't show which atom is held most loosely.", "A separate calculation of its harmonic spectrum, by frozen waves, found no imaginary mode at its own wavevectors."]}, "run_times": {"this_property": ["Drawing of randomly displaced supercells: 2 s on 4 vCPUs (AMD EPYC).", "Our DFT code, r²SCAN+U single point, 46 runs: from 15 s (39 atoms, 12 k-points) to 31 s (52 atoms, 2×2×2 k-mesh) on 4 vCPUs (AMD EPYC), summing to 17 min.", "Our DFT code, r²SCAN+U single point, 66 runs: from 6 s (52 atoms, 12 k-points) to 17 s (65 atoms, 12 k-points) on 16 vCPUs (AMD EPYC), summing to 13 min.", "Our DFT code, r²SCAN+U DFPT permittivity and Born charges with their ground state (13 atoms, 150 k-points, further k-points of its own for the field's response): 17 s on 16 vCPUs (AMD EPYC).", "phono3py and FourPhonon, phonon Boltzmann transport with three-phonon scattering and randomly sampled four-phonon processes, after a fit of force constants to given forces (13 atoms, 729 three-phonon q-points): 4.6 min on 16 vCPUs (AMD EPYC).", "Together these used 6.0 vCPU-hours."]}}